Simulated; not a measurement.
{"material": "amorphous Sm₀.₉Sr₀.₁O₀.₈₈N₀.₃₈ on GaN", "family": "amorphous insulators on GaN and silicon carbide", "design": {"channel": "GaN", "host": "Sm", "guest": "Sr", "share": 0.1, "nitrogen": 0.3}, "what": "one cell of amorphous Sm₀.₉Sr₀.₁O₀.₈₈N₀.₃₈", "formula": "Sm38Sr4N16O37", "method": "Quenched from the melt with the learned potential PET-MAD, which also gave the vibrations, and relaxed with its cell in r²SCAN (our DFT code). The gap with vibrations is from one snapshot, so its difference from the gap at rest is noisy. A gap is at Γ. It passes over one filled level for every 20 anions, and up to as many empty ones that are spread over fewer than ten atoms. The optical permittivity is from r²SCAN in VASP.", "check_against_measurements": {"summary": "Barriers for holes were compared with 18 photoemission values from three groups, mostly of simple oxides on GaN. A change of insulator within one group's values was 0.63 eV off, against 1.03 eV for predicting no change, but among the metal oxides alone it was hardly better than predicting no change. Barriers for electrons failed the same check (1.6 eV off, no better than no change), and oxynitrides, the interface's own dipole and the other properties are unchecked.", "properties": {"barrier for holes": {"bar": "missed, with an error in a change of 0.63 eV, where 0.5 was allowed and predicting no change gives 1.03", "least_change_taken_as_resolved": "0.65 eV"}}, "failed": {"barrier for electrons": "an error in a change of 1.63 eV, against a bar of 0.50 and 1.60 for predicting no change"}}, "known_limit": "Against 12 measured cases on GaN and SiC, ten of this method's conduction edges were within about 0.8 eV, as often high as low. MgO's was about 3 eV too low, and that of an oxide of Al and Ti 1.5 eV too high. So a change in the barrier for electrons between insulators was no better than predicting none. Where our DFT code holds a lanthanide's 4f shell in the core, it uses pslibrary's PAW files with an added f projector. That projector was set by agreement with VASP, so a repeat in VASP isn't wholly independent.", "caveats": ["The learned potential treated Sm as Y. DFT has Sm with its 4f shell in the core, so the edges leave out any 4f levels.", "By our own rule, a cell is partly crystallised if its cations' strongest Bragg peak is over half a perfect crystal's. Glassy ones have 0.15 to 0.4 of it, and some lie between.", "The hybrid's gaps of these glasses can miss those of real films by about 2 eV either way. Silica's is 9.9 eV against a measured 8.9 (Afanas'ev and Stesmans, 2000), and MgO's barriers on GaN are 2.3 eV for holes and 0.1 for electrons, against a measured 1.2 and 2.8 (Supardan and colleagues, 2019)."], "quench_ps": 13.8, "partly_crystallised": false, "density_g_cm3": 6.573, "optical_permittivity_zz": 4.769, "gap_ev": {"r2scan": 2.064, "hse06": 2.727, "dielectric_dependent_pbe0": 3.16, "dielectric_dependent_pbe0_with_vibrations": 3.097}, "cations": {"Sm": {"anions_around": 5.553, "median_bond_angstrom": 2.358}, "Sr": {"anions_around": 4.75, "median_bond_angstrom": 2.558}}, "largest_force_left_ev_angstrom": 0.055, "structure_from_learned_potential": {"lattice_angstrom": [[11.718, 0.0, 0.0], [0.0, 11.718, 0.0], [0.0, 0.0, 11.718]], "sites_fractional": [["Sr", 0.4925, 0.5275, 0.0197], ["Sm", 0.1842, 0.0439, 0.2035], ["O", 0.1991, 0.6505, 0.0917], ["N", 0.5804, 0.1528, 0.9138], ["Sm", 0.6415, 0.8059, 0.0923], ["O", 0.003, 0.8803, 0.0074], ["N", 0.0614, 0.3767, 0.8964], ["O", 0.2999, 0.953, 0.3967], ["O", 0.7696, 0.2233, 0.4597], ["Sr", 0.6404, 0.5916, 0.2952], ["O", 0.5565, 0.6849, 0.6553], ["N", 0.9526, 0.6085, 0.9585], ["O", 0.1135, 0.1161, 0.8458], ["Sm", 0.9558, 0.5579, 0.3148], ["Sm", 0.4479, 0.6102, 0.5145], ["Sm", 0.942, 0.0923, 0.7688], ["O", 0.3128, 0.6883, 0.4145], ["Sm", 0.4648, 0.0537, 0.0392], ["O", 0.7848, 0.3715, 0.9439], ["N", 0.7799, 0.4247, 0.6752], ["Sm", 0.858, 0.296, 0.2916], ["Sm", 0.2869, 0.5916, 0.2458], ["Sm", 0.3351, 0.8083, 0.0544], ["Sm", 0.9122, 0.34, 0.5514], ["O", 0.012, 0.264, 0.3928], ["Sm", 0.1658, 0.555, 0.5342], ["O", 0.2416, 0.1763, 0.3397], ["N", 0.9721, 0.9063, 0.7724], ["N", 0.3425, 0.278, 0.8369], ["O", 0.5635, 0.9879, 0.4357], ["Sm", 0.6527, 0.1088, 0.5714], ["Sm", 0.6424, 0.3609, 0.4995], ["O", 0.7589, 0.9387, 0.2259], ["Sm", 0.2145, 0.2074, 0.9687], ["O", 0.7602, 0.9011, 0.9804], ["O", 0.2681, 0.8043, 0.8821], ["Sm", 0.4793, 0.3409, 0.2578], ["Sm", 0.8764, 0.0103, 0.0897], ["O", 0.566, 0.4608, 0.8295], ["O", 0.3187, 0.4151, 0.1885], ["O", 0.0122, 0.9686, 0.2215], ["O", 0.2303, 0.8405, 0.2156], ["Sm", 0.8796, 0.7755, 0.8966], ["Sm", 0.1139, 0.1195, 0.4932], ["N", 0.1362, 0.5088, 0.3503], ["N", 0.0966, 0.2079, 0.1233], ["Sm", 0.7963, 0.536, 0.0543], ["Sm", 0.6895, 0.2983, 0.7884], ["Sm", 0.4225, 0.1329, 0.7402], ["O", 0.0365, 0.9485, 0.4806], ["O", 0.7998, 0.8684, 0.5203], ["Sm", 0.631, 0.0716, 0.2781], ["O", 0.7612, 0.1298, 0.7204], ["Sm", 0.3852, 0.1102, 0.4492], ["Sm", 0.8932, 0.8954, 0.3544], ["N", 0.456, 0.6963, 0.1656], ["Sm", 0.1354, 0.9326, 0.885], ["O", 0.5519, 0.7366, 0.4188], ["Sm", 0.6836, 0.5909, 0.7579], ["Sm", 0.6237, 0.843, 0.5515], ["O", 0.7671, 0.6778, 0.1704], ["N", 0.9977, 0.7438, 0.3223], ["Sm", 0.674, 0.0102, 0.8461], ["O", 0.525, 0.1834, 0.163], ["Sm", 0.4322, 0.8364, 0.3163], ["Sm", 0.4298, 0.3971, 0.7284], ["Sm", 0.1627, 0.8198, 0.4164], ["Sm", 0.9523, 0.8063, 0.6199], ["Sm", 0.1487, 0.3264, 0.2679], ["O", 0.6876, 0.6589, 0.9357], ["N", 0.6156, 0.4232, 0.151], ["N", 0.2757, 0.0261, 0.0324], ["Sr", 0.1619, 0.2948, 0.7187], ["Sm", 0.9419, 0.4955, 0.7894], ["O", 0.005, 0.1954, 0.6245], ["N", 0.9464, 0.4313, 0.1623], ["Sm", 0.6636, 0.2623, 0.0551], ["N", 0.2821, 0.1396, 0.5994], ["N", 0.5592, 0.9736, 0.6894], ["O", 0.0417, 0.4544, 0.6308], ["O", 0.815, 0.4497, 0.4018], ["Sm", 0.9496, 0.2797, 0.0135], ["O", 0.8565, 0.6759, 0.7312], ["O", 0.3268, 0.5113, 0.6201], ["O", 0.5198, 0.9454, 0.1889], ["O", 0.5077, 0.8812, 0.9611], ["Sm", 0.0637, 0.7801, 0.1495], ["O", 0.1133, 0.7245, 0.5711], ["O", 0.5438, 0.2225, 0.3955], ["Sm", 0.0876, 0.5089, 0.0314], ["Sr", 0.4397, 0.8135, 0.7803], ["O", 0.7807, 0.1733, 0.174], ["N", 0.5502, 0.2607, 0.6462], ["O", 0.8626, 0.1265, 0.9403], ["O", 0.5164, 0.4711, 0.4138]]}, "structure_after_r2scan": {"lattice_angstrom": [[11.882, -0.065, 0.15], [-0.065, 11.957, -0.048], [0.15, -0.048, 12.237]], "sites_fractional": [["Sr", 0.5137, 0.5413, 0.0098], ["Sm", 0.185, 0.0443, 0.2081], ["O", 0.2041, 0.6549, 0.0934], ["N", 0.5861, 0.1548, 0.9197], ["Sm", 0.6424, 0.8188, 0.1028], ["O", 0.0065, 0.8798, 0.0076], ["N", 0.0652, 0.3735, 0.8977], ["O", 0.2886, 0.9609, 0.3929], ["O", 0.7644, 0.2093, 0.4482], ["Sr", 0.6307, 0.5984, 0.2858], ["O", 0.555, 0.6804, 0.6514], ["N", 0.959, 0.6086, 0.9595], ["O", 0.1205, 0.1142, 0.847], ["Sm", 0.9544, 0.5549, 0.321], ["Sm", 0.4455, 0.6064, 0.512], ["Sm", 0.945, 0.0928, 0.7751], ["O", 0.3142, 0.6919, 0.4148], ["Sm", 0.4649, 0.0598, 0.041], ["O", 0.7964, 0.3834, 0.9295], ["N", 0.7748, 0.4201, 0.672], ["Sm", 0.8666, 0.2878, 0.2948], ["Sm", 0.2886, 0.5969, 0.2454], ["Sm", 0.3375, 0.8106, 0.0598], ["Sm", 0.9109, 0.3373, 0.5551], ["O", 0.0161, 0.2594, 0.3966], ["Sm", 0.1595, 0.5513, 0.5387], ["O", 0.2467, 0.1826, 0.3374], ["N", 0.9753, 0.9061, 0.7753], ["N", 0.3413, 0.271, 0.8275], ["O", 0.5531, 0.9878, 0.4363], ["Sm", 0.6624, 0.0976, 0.5777], ["Sm", 0.6396, 0.3537, 0.4892], ["O", 0.7553, 0.9416, 0.2238], ["Sm", 0.2178, 0.2074, 0.9688], ["O", 0.7644, 0.9033, 0.9838], ["O", 0.2821, 0.8051, 0.8846], ["Sm", 0.4792, 0.3481, 0.2481], ["Sm", 0.8797, 0.0122, 0.0902], ["O", 0.5613, 0.4573, 0.8266], ["O", 0.3143, 0.4187, 0.1875], ["O", 0.0104, 0.9651, 0.2227], ["O", 0.2285, 0.8379, 0.2193], ["Sm", 0.8791, 0.773, 0.8979], ["Sm", 0.1134, 0.1164, 0.4919], ["N", 0.1336, 0.5112, 0.3556], ["N", 0.0935, 0.2069, 0.1274], ["Sm", 0.7995, 0.5383, 0.0586], ["Sm", 0.6828, 0.2967, 0.7872], ["Sm", 0.4104, 0.12, 0.7303], ["O", 0.0291, 0.9449, 0.4797], ["O", 0.7921, 0.88, 0.5274], ["Sm", 0.63, 0.081, 0.2807], ["O", 0.7625, 0.128, 0.7245], ["Sm", 0.3868, 0.1164, 0.4459], ["Sm", 0.8853, 0.896, 0.3561], ["N", 0.4606, 0.7002, 0.1669], ["Sm", 0.141, 0.929, 0.8853], ["O", 0.5522, 0.7358, 0.4145], ["Sm", 0.6847, 0.587, 0.751], ["Sm", 0.6146, 0.8414, 0.5522], ["O", 0.761, 0.6851, 0.1666], ["N", 0.9883, 0.7442, 0.3215], ["Sm", 0.6734, 0.008, 0.8527], ["O", 0.532, 0.1895, 0.1598], ["Sm", 0.4302, 0.8427, 0.3223], ["Sm", 0.4279, 0.3917, 0.7217], ["Sm", 0.1556, 0.8168, 0.414], ["Sm", 0.9463, 0.8101, 0.6223], ["Sm", 0.1529, 0.3285, 0.2684], ["O", 0.6862, 0.6529, 0.9301], ["N", 0.6188, 0.4312, 0.1403], ["N", 0.2717, 0.0264, 0.034], ["Sr", 0.1598, 0.2914, 0.7194], ["Sm", 0.9357, 0.4844, 0.8014], ["O", 0.0064, 0.1922, 0.6269], ["N", 0.948, 0.4388, 0.1622], ["Sm", 0.6748, 0.2637, 0.0509], ["N", 0.2785, 0.1426, 0.5952], ["N", 0.5559, 0.967, 0.6965], ["O", 0.0397, 0.4454, 0.6391], ["O", 0.8149, 0.4377, 0.4048], ["Sm", 0.9533, 0.2811, 0.0185], ["O", 0.858, 0.6747, 0.7345], ["O", 0.3218, 0.5021, 0.6142], ["O", 0.5145, 0.9541, 0.192], ["O", 0.5172, 0.8903, 0.9655], ["Sm", 0.0594, 0.7802, 0.1508], ["O", 0.1034, 0.7224, 0.5671], ["O", 0.5395, 0.2309, 0.3832], ["Sm", 0.094, 0.5112, 0.0301], ["Sr", 0.4598, 0.804, 0.7973], ["O", 0.7832, 0.1745, 0.1733], ["N", 0.549, 0.2471, 0.6411], ["O", 0.8593, 0.1319, 0.9442], ["O", 0.5187, 0.4727, 0.4048]]}, "run_times": ["r²SCAN and HSE06 on the channel's crystal in our DFT code (4 atoms): 11 s on 16 vCPUs (Intel Xeon).", "melt, quench and vibrations of the glass with PET-MAD, 6 runs (95 atoms): 736 to 1,253 s each on 4 vCPUs (AMD EPYC, Intel Xeon).", "r²SCAN relaxation of the glass in our DFT code, 6 runs (95 atoms): 220 to 1,102 s each on 16 vCPUs (Intel Xeon).", "levels of the glass in our DFT code, once with HSE06 and twice with dielectric-dependent PBE0, 6 runs (95 atoms): 333 to 635 s each on 16 vCPUs (Intel Xeon).", "melt and quench of the insulator on the channel with PET-MAD, 10 runs (282 atoms): 790 to 1,438 s each on 16 vCPUs (AMD EPYC, Intel Xeon).", "r²SCAN relaxation of the stack in our DFT code, 10 runs (372 atoms): 877 to 1,433 s each on 16 vCPUs (Intel Xeon)."]}